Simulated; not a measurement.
{"material": "A free film of α-PbO₂-type (Pbcn) GeO2 with (001) faces, 6 layers of cations thick, at its crystal's own lattice, bare", "series": ["A free film of a compound in the phase α-PbO₂-type (Pbcn) with (001) faces, 6 layers of cations thick, at its crystal's own lattice, bare. What changes is the compound.", "A free film of GeO2, about 1.5 nm thick, at its crystal's own lattice, bare. What changes is the phase and its face.", "A free film of α-PbO₂-type (Pbcn) GeO2 with (001) faces, at its crystal's own lattice, bare. What changes is the thickness."], "method": "Plane-wave PAW DFT in VASP 6.6.1, with static nuclei and a 600 eV cutoff, on a neutral periodic film of Ge12O24 with 14 Å of vacuum and a dipole correction. It was cut from the crystal's r²SCAN+rVV10 structure (indexed on a cell of 4.305, 5.324 and 4.773 Å at 90.0°, 90.0° and 90.0°), with a face of 4.305 × 5.324 Å at 90.0°. Energies are on a 2×3 k-mesh that is shifted off Γ. Levels are on a 4×4 one with Γ, which can miss a band's edge, and so are HSE06's energies, as differences from r²SCAN+rVV10's. One-shot HSE06 is HSE06's energy and levels on r²SCAN+rVV10's orbitals, without self-consistency. There is no vibrational energy, substrate or electrode. The learned potential PET-MAD, with an electrostatic term of ours, relaxed 163 arrangements of a face on 1 cut between the layers of cations, with the inside held, and then 18 whole films. It also relaxed 17 starts made from the forms that like films take at another thickness or strain, in a smaller cell or in a like compound. This film comes from such a start. With steps from PET-MAD, r²SCAN+rVV10 relaxed 3 structures, and this is the lowest that keeps the phase. The others ended +0.21 and +0.42 eV from it. No larger cell was searched, and no other phase unless this film or a like one fell into it. Every atom was free, with no symmetry. The other functionals' values are single points on that structure and on its crystal's. By our own marks, a film keeps its phase if at most a twentieth of its middle layers' bonds break, as few are new, and as vectors they lie within 0.35 Å of the crystal's on average. A bond that moves by over 1.2 Å counts as broken.", "known_errors": ["r²SCAN+rVV10's bare surface energies, as means over Wulff shapes, against 17 measured on oxides, nearly all by calorimetry on powders: 28% off on average (our mark is 25%), and 7 are too large in size; the changes between them are 79% off (mark 50%), and 37 of 49 go the right way. This missed our marks. The measurements disagree too: monoclinic ZrO2 has 3.45 J/m² by its heat of solution (Radha et al., 2009), and 1.93 by that of adsorbing water (Drazin and Castro, 2015).", "r²SCAN+rVV10's shifts of the outer atoms, against 18 from diffraction on TiO2, Al2O3, MgO and ZnO: 64% off on average (our mark is 40%), and 12 are too large in size; 16 of 18 have the right sign. This missed our marks.", "The crystals' ionisation energies in HSE06, one-shot or self-consistent, against 9 from photoemission on oxides and GaN: 7% off on average (our mark is 10%), and 3 are too large in size; the changes between them are 71% off (mark 50%), and 24 of 27 go the right way. This missed our marks.", "A search with twice the effort, from another seed, found a lower form, by over 0.02 J/m², in 0 of 40 bare films that keep their phase. The largest gain was 0.00 J/m², or 0% of their mean surface energy.", "The records give the forms so found, but a film with no such start may have missed as much.", "In PBEsol, Quantum ESPRESSO's energies for each area differ from VASP's by 1.1% on average, in 82 of our bare films.", "On average over the 15 of our bare GeO2 films that had both, one-shot HSE06 differs from self-consistent HSE06 by 0.5% in the energy for each area, +0.01 eV (+0.1%) in the ionisation energy and -0.02 eV (-0.6%) in the gap."], "thickness_at_the_crystal's_density_nm": 1.43, "r²SCAN+rVV10_phase": "Of the 36 bonds that its middle has as cut, it has broken 0, and it has made 0 new. As vectors they lie 0.06 Å from the crystal's. The coordination there is 5.9. So it keeps its phase.", "energies": {"about": "The film's energy over that of its crystal, for the area of its two faces, so it's their mean.", "surface_energy_J_per_m2": {"r²SCAN+rVV10": 1.725, "r²SCAN": 1.422, "PBEsol": 1.228, "LDA": 1.569, "one-shot HSE06": 1.212, "spread_as_percent_of_the_main_value": 30}, "the_compound's_usual_phase": "rutile (P4₂/mnm)", "the_film's_energy_over_that_phase's_crystal_meV_per_cation": {"r²SCAN+rVV10": 510.9, "r²SCAN": 447.9, "PBEsol": 390.9, "LDA": 465.5, "one-shot HSE06": 403.9}, "its_own_crystal's_part_of_that_meV_per_cation": {"r²SCAN+rVV10": 99.7, "r²SCAN": 108.8, "PBEsol": 98.0, "LDA": 91.3, "one-shot HSE06": 115.0}}, "r²SCAN+rVV10_stress": {"about": "The film's stress beyond its crystal's, as the mean of its two faces. It's positive where a face would shrink, and x is along the cell's first axis.", "surface_stress_N_per_m": {"xx": -0.8, "yy": -5.67, "xy": 0.0}}, "levels_eV": {"the_top's_vacuum_over_the_bottom's": {"r²SCAN+rVV10": 0.0, "r²SCAN": 0.0, "PBEsol": 0.0, "LDA": 0.0}, "about_the_edges": "Against the vacuum beside each face. The film's own edges are its last filled and first empty levels, wherever in the film they lie. The crystal's edges are those of the bulk, placed by the mean potential at the middle layers' cations, so they leave out surface states and confinement.", "the_film's_own_edges": {"r²SCAN+rVV10": {"top": {"ionisation_energy": 9.11, "electron_affinity": 5.91}, "bottom": {"ionisation_energy": 9.12, "electron_affinity": 5.91}, "gap": 3.21}, "one-shot HSE06": {"top": {"ionisation_energy": 9.96, "electron_affinity": 5.59}, "bottom": {"ionisation_energy": 9.96, "electron_affinity": 5.59}, "gap": 4.37}}, "the_crystal's_edges": {"r²SCAN+rVV10": {"top": {"ionisation_energy": 9.08, "electron_affinity": 6.3}, "bottom": {"ionisation_energy": 9.08, "electron_affinity": 6.3}, "gap": 2.78}, "one-shot HSE06": {"top": {"ionisation_energy": 9.92, "electron_affinity": 5.98}, "bottom": {"ionisation_energy": 9.92, "electron_affinity": 5.98}, "gap": 3.94}}}, "r²SCAN+rVV10_structure": {"about": "Coordinations are Hoppe's effective ones, with their weighted bond lengths. An anion's charge is Bader's, with its hydrogens'. A face's anions are those down to 1.2 Å under its outer layer of cations.", "space_group_within_0.05_A": "P-1", "its_cut_leaves_two_like_faces": true, "the_crystal": {"coordination": 6.0, "bond_A": 1.89, "bader_charge_e": 2.59, "anions": ["8 O on 3 cations at 1.89 Å, -1.29 e"]}, "layers_of_cations_from_the_top": {"coordination": [4.8, 5.9, 5.9, 5.9, 5.9, 4.8], "bond_A": [1.828, 1.892, 1.889, 1.889, 1.892, 1.828], "bader_charge_e": [2.46, 2.58, 2.59, 2.59, 2.58, 2.46]}, "spacings_between_them_A": [2.401, 2.401, 2.385, 2.401, 2.401], "their_changes_from_the_crystal's_percent": [0.6, 0.6, -0.1, 0.6, 0.6], "each_face's_anions_and_any_foreign_ones_inside": {"top": ["2 O on 2 cations at 1.76 Å, -1.18 e", "2 O on 3 cations at 1.90 Å, -1.27 e"], "bottom": ["2 O on 2 cations at 1.76 Å, -1.18 e", "2 O on 3 cations at 1.90 Å, -1.27 e"]}, "cell_A": [[4.305, 0.0, 0.0], [0.0, 5.324, 0.0], [0.0, 0.0, 28.1]], "fractional_positions": {"O": "0.1432 0.1438 0.7504; 0.1638 0.6436 0.7484; 0.7381 0.6438 0.6891; 0.7874 0.1420 0.6822; 0.2579 0.9000 0.6568; 0.2405 0.3979 0.6565; 0.7242 0.3839 0.5995; 0.7757 0.8791 0.5991; 0.2716 0.6131 0.5722; 0.2364 0.1113 0.5703; 0.7678 0.1138 0.5142; 0.7334 0.6112 0.5133; 0.2661 0.3884 0.4867; 0.2318 0.8858 0.4858; 0.7632 0.8883 0.4298; 0.7280 0.3865 0.4278; 0.2238 0.1205 0.4009; 0.2754 0.6158 0.4005; 0.7591 0.6018 0.3435; 0.7417 0.0996 0.3432; 0.2122 0.8577 0.3178; 0.2615 0.3559 0.3109; 0.8358 0.3560 0.2516; 0.8565 0.8559 0.2496", "Ge": "0.0199 0.3953 0.7136; 0.0273 0.8920 0.7130; 0.5067 0.6495 0.6313; 0.0044 0.1513 0.6244; 0.5001 0.3469 0.5428; 0.0041 0.8367 0.5421; 0.9955 0.1629 0.4579; 0.4994 0.6527 0.4572; 0.9952 0.8484 0.3756; 0.4929 0.3502 0.3687; 0.9724 0.1076 0.2870; 0.9797 0.6044 0.2864"}}, "run_times": ["a crystal's r²SCAN+rVV10 relaxation in VASP, with steps from PET-MAD, 2 runs (6 to 12 atoms): 347 to 884 s each on 16 vCPUs (AMD EPYC).", "a search of the faces with the learned potential PET-MAD, 2 runs (36 atoms): 136 to 194 s each on 16 vCPUs (AMD EPYC, Intel Xeon).", "a film's r²SCAN+rVV10 relaxation in VASP, with steps from PET-MAD, 3 runs (36 atoms): 681 to 828 s each on 16 vCPUs (AMD EPYC, Intel Xeon).", "relaxations with the learned potential PET-MAD, 2 runs (36 atoms): 30 to 37 s each on 8 vCPUs (AMD EPYC, Intel Xeon).", "a film's single points in VASP, in r²SCAN+rVV10, r²SCAN, PBEsol and the LDA, with Bader's charges by critic2 (36 atoms): 1,108 s on 16 vCPUs (AMD EPYC).", "a film's one-shot HSE06 single point in VASP, after one in r²SCAN+rVV10 (36 atoms): 1,594 s on 16 vCPUs (AMD EPYC).", "a crystal's single points in VASP, in r²SCAN+rVV10, r²SCAN, PBEsol and the LDA, with Bader's charges by critic2 (12 atoms): 314 s on 8 vCPUs (AMD EPYC).", "a crystal's one-shot HSE06 single point in VASP, after one in r²SCAN+rVV10, 3 runs (6 to 12 atoms): 287 to 1,395 s each on 16 vCPUs (AMD EPYC, Intel Xeon).", "a crystal's single points in VASP, in r²SCAN+rVV10, r²SCAN, PBEsol and the LDA, with Bader's charges by critic2, 2 runs (6 to 12 atoms): 267 to 441 s each on 16 vCPUs (AMD EPYC)."]}